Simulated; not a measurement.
{"formula": "LiInMo3O8", "space_group": "P3m1", "property": "point defect", "of": {"defect": "Mo on In's site"}, "method": {"name": "HSE06 supercell at one k-point, with the atoms held where r²SCAN left them after a search in PBEsol, and corrected for its size", "program": "VASP 6.6.1, with our DFT code for the band gap and the permittivities, and pydefect 0.10.1 for the correction"}, "notes": ["Charges from +2 to −3 were calculated, in a supercell of 78 atoms whose images lie 9.9 Å apart. There, at one mean-value k-point, away from Γ, VASP relaxed 23 defect structures with PBEsol, and then, with r²SCAN, the best at each charge that the defect held. A relaxation stops, often at its first step in the second functional, once it is predicted to gain under 4 meV more in the first or 8 meV in the second, and that gain is counted. One that runs out of steps may have up to 50 meV left. The size correction (after Kumagai and Oba) uses a static permittivity of 8.5 to 16.1 by axis.", "Each charge's spin was chosen at a k-point that splits degenerate levels, and in PBEsol unless another came close there, so a higher one may be the true one. Only the nearest neighbours are listed, so longer bonds may be left out.", "In such a compound of Mo, HSE06's gap may be too wide as well as too narrow, and the levels' depths err with it.", "The remaining notes are on the crystal's structure and ground state.", "The gap in r²SCAN is typically 20 to 30% too narrow, by our tests."], "caution": "Some of these results are doubtful; see the notes after them.", "structure": {"cell": {"a": 5.737, "c": 5.02}, "sites": [["Li", "1a", 0, 0, 0], ["In", "1b", "1/3", "2/3", 0.0331], ["Mo", "3d", 0.813, 0.187, 0.555], ["O", "1a", 0, 0, 0.3604], ["O", "1c", "2/3", "1/3", 0.8352], ["O", "3d", 0.1587, 0.8413, 0.7795], ["O", "3d", 0.5007, 0.4993, 0.3174]], "relaxed_in": "r²SCAN", "starting_structure": "a calculated one from the Materials Project"}, "values": {"host_band_gap_eV": 2.68, "stable_charges": null, "transition_levels": [{"charges": "+2/+1", "above_valence_band_eV": null, "below_conduction_band_eV": null}, {"charges": "+1/0", "above_valence_band_eV": null, "below_conduction_band_eV": null}, {"charges": "0/-1", "above_valence_band_eV": null, "below_conduction_band_eV": null}]}, "ground_state": {"method": "r²SCAN", "program": "our DFT code", "energy_above_hull_meV_per_atom": 0, "magnetic_order": "none"}, "notes_on_the_results": {"notes": ["VASP then ran HSE06 on six of the defect's structures and on the perfect cell, with the atoms held. Those are the states that were stable in r²SCAN or might become so, with any other spin that lay lowest in PBEsol but that neither of the two could hold, and the hybrid hasn't tested any other charge. The valence-band top is the perfect cell's highest level, moved by r²SCAN's step from its k-point to the true top, and the gap of 2.7 eV is HSE06's by our DFT code.", "The study in r²SCAN has these doubts. At a charge of −3, but for the move of the conduction-band bottom to HSE06's, electrons are bound hardly more deeply than in the perfect crystal, if at all, and may lie on the host. So that charge isn't counted. The charge −1 misses being stable by 0.03 eV. But its electron is taken to move with the conduction-band bottom from r²SCAN to HSE06, which adds 0.39 eV, while those at −3 aren't, in much the same structure. So it may be stable, and its energy and levels aren't settled. Whether a charge more negative than 0 is stable isn't known, since that turns on an energy that this method can't give. The hybrid ran only on its structures, so a level beside a charge of −3 isn't settled here either.", "A carrier is widely spread in the hybrid. In so small a cell its exchange with itself and the size correction then make its level too deep, so that isn't settled.", "A charge of −2 isn't counted, since its last carriers are probably the band's own, which only so small a cell holds near the defect.", "As the Fermi level rises through the gap, the defect's charge seems to go from +2 to +1, then 0, then −1, then −2. (+2/+1) isn't settled, and came out 0.40 eV above the valence-band top and 2.28 eV below the conduction-band bottom. (+1/0) isn't settled, and came out 1.07 eV above the valence-band top and 1.61 eV below the conduction-band bottom. (0/−1) isn't settled, and came out 2.51 eV above the valence-band top and 0.17 eV below the conduction-band bottom. (−1/−2) isn't settled, and came out 2.54 eV above the valence-band top and 0.14 eV below the conduction-band bottom.", "Counting from the valence-band top, the study from r²SCAN's energies, in the same gap, has (+2/+1) at 0.66 eV; (+1/0) at 1.12 eV; (0/−3) at 2.61 eV. Not all of that study's levels are settled.", "At a charge of +1, with two unpaired electrons and 86% of the atoms' spin on one Mo, it has 6 O at 2.04 to 2.09 Å, where In had 6 O at 2.15 to 2.19 Å. At a charge of 0, with three unpaired electrons and 79% of the atoms' spin on one Mo, it has 6 O at 2.11 Å, where In had 6 O at 2.15 to 2.19 Å. At a charge of +2, with one unpaired electron and 82% of the atoms' spin on one Mo, it has 6 O at 1.91 to 2.07 Å, where In had 6 O at 2.15 to 2.19 Å. At a charge of −1, with two unpaired electrons and 65% of the atoms' spin on one Mo, it has 6 O at 2.09 to 2.13 Å, where In had 6 O at 2.15 to 2.19 Å. At a charge of −2, with one unpaired electron and 52% of the atoms' spin on one Mo, it has 6 O at 2.06 to 2.13 Å, where In had 6 O at 2.15 to 2.19 Å.", "At a charge of −1, HSE06 leaves a force of 1.3 eV/Å, net of any in the perfect cell, on an atom, so that state might gain up to some tenths of an eV by relaxing. At a charge of −1 and −2 a carrier has a wide orbital, which in so small a cell gains up to 0.15 eV too much by exchange with itself, so it may be bound that much less.", "Where Mo has a partly filled d or f shell, its levels are less sure, since its structures and spins come from semilocal functionals, and a hybrid too can misplace such a shell. At a charge of −2 the host's own atoms have taken moments in the hybrid, which the runs without spin lack. That can make it far too stable, so these levels and energies can't be trusted. That near the conduction-band bottom, and at so high a charge, (−1/−2) may not lie in the gap at all, given the error of the correction for the cell's size."], "on_the_method": {"known_error": "This sort of defect wasn't checked systematically, but donors' levels deeper than 0.1 eV were 0.3 eV from measured ones on average, and anion vacancies' 0.5 eV."}}, "run_times": {"this_property": ["Our DFT code, r²SCAN single point (13 atoms, 80 k-points): 7 s on 4 vCPUs (Intel Xeon).", "Our DFT code, HSE06 single point with band energies (13 atoms, 80 k-points, bands at 2 k-points): 38 s on 16 vCPUs (Intel Xeon).", "Our DFT code, r²SCAN single point with band energies (13 atoms, 150 k-points, bands at 4 k-points): 11 s on 4 vCPUs (Intel Xeon).", "Our DFT code, r²SCAN DFPT Γ-point phonons, permittivity and Born charges with their ground state (13 atoms, 150 k-points, further k-points of its own for the field's response): 49 s on 16 vCPUs (Intel Xeon).", "pydefect, finite-size charge corrections, 30 runs: 2 to 3 s each on 4 vCPUs, summing to 72 s.", "Its runs, timed or not, include those on the perfect crystal, and the semilocal search for the defect's structures."]}}